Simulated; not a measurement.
{"formula": "BaSeF", "space_group": "C2/m", "property": "effective masses", "method": {"name": "r²SCAN+rVV10 without spin–orbit coupling or phonons, as the bare bands' conductivity masses, averaged over each edge's carriers at 300 K", "program": "The DFT code and BoltzTraP2 26.3.1", "known_error": "In our tests against HSE06 with spin–orbit coupling, r²SCAN's mean masses were 8% off for the electrons of 12 semiconductors and 13% off for the holes of nine, which were mostly too light."}, "notes": ["A carrier's mass is the harmonic mean over directions.", "The distance to the next band is the least at one k-point, among the states within 0.1 eV of the edge.", "Coordinates of k are in the reciprocal axes of the conventional cell.", "The remaining notes are on the crystal's structure and ground state.", "The gap in r²SCAN+rVV10 is typically 20 to 30% too narrow, by our tests."], "values": {"electron_mass_mₑ": 2.2, "electron_masses_by_direction_mₑ": {"at 23° from the normal to the bc plane": 1.3, "at 23° from c": 2.7, "along b": 4.4}, "electron_density_of_states_mass_mₑ": 3.5, "effective_density_of_conduction_states_at_300_K_per_cm3": 1.6e+20, "conduction_bottom_at": "near k = (0.62, 0, −0.38)", "distance_to_the_next_conduction_band_eV": 1.98, "hole_mass_mₑ": 2.6, "hole_masses_by_direction_mₑ": {"along b": 0.97, "at 5° from the normal to the bc plane": 8.9, "at 5° from c": 34}, "hole_density_of_states_mass_mₑ": 6.7, "effective_density_of_valence_states_at_300_K_per_cm3": 4.4e+20, "valence_top_at": "near k = (0.52, 0, 0.15)", "distance_to_the_next_valence_band_eV": 0.27}, "structure": {"cell": {"a": 6.273, "b": 6.371, "c": 7.453, "beta": 103.78}, "sites": [["Ba", "4i", 0.2073, 0, 0.8008], ["Se", "4i", 0.348, 0, 0.3702], ["F", "4g", 0, 0.238, 0]], "relaxed_in": "r²SCAN+rVV10", "starting_structure": "a calculated one, made by putting other elements into a structure from the Materials Project or the Crystallography Open Database and relaxing it with the learned potential PET-OMat"}, "ground_state": {"method": "r²SCAN+rVV10", "program": "dft", "energy_above_hull_meV_per_atom": 0, "magnetic_order": "none"}, "run_times": {"this_property": ["r²SCAN+rVV10 single point with band energies, 2 runs (6 atoms, 75 k-points): 6 s (bands at 2 k-points) and 13 s (bands at 115 k-points) on 4 vCPUs (AMD EPYC).", "r²SCAN+rVV10 single point with band energies, 4 runs (6 atoms, 75 k-points): from 6 s (bands at 286 k-points) to 11 s (bands at 320 k-points) on 16 vCPUs, summing to 33 s.", "BoltzTraP2, band interpolation and Boltzmann transport (6 atoms, 3 bands, 611 irreducible k-points): 8 s on 4 vCPUs (Intel Xeon).", "Together these used 11 vCPU-minutes."]}}